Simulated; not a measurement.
{"formula": "ScNb2Ru5B2", "space_group": "Cmmm", "property": "plasma frequency and Fermi velocity", "method": {"name": "r²SCAN", "program": "The DFT code and BoltzTraP2 26.3.1", "known_error": "In our tests on 28 metals, its plasma frequencies missed the measured ones by 13% in the median and were mostly too high, most of all in the magnets Fe and FeSn, at 1.7 and 2.6 times the measured."}, "notes": ["BoltzTraP2 interpolated the bands from 2281 irreducible k-points. The sums over the Fermi surface are at 300 K, without spin–orbit coupling. The plasma frequency is Drude's, unscreened. All electrons are taken to have one mean free path λ, which isn't calculated. Correlations that make electrons heavier are left out."], "structure": {"cell": {"a": 13.259, "b": 13.294, "c": 3.048}, "sites": [["Sc", "4g", 0.1741, 0, 0], ["Nb", "4e", 0.25, 0.25, 0], ["Nb", "4i", 0, 0.3241, 0], ["Ru", "2c", 0.5, 0, 0.5], ["Ru", "2d", 0, 0, 0.5], ["Ru", "8q", 0.1034, 0.1812, 0.5], ["Ru", "8q", 0.173, 0.3927, 0.5], ["B", "4g", 0.3766, 0, 0], ["B", "4i", 0, 0.1195, 0]], "relaxed_in": "r²SCAN", "starting_structure": "a calculated one from the Materials Project"}, "values": {"plasma_frequency_eV": 2.89, "rms_fermi_velocity_1e5_m_per_s": 3.37, "resistivity_times_mean_free_path_1e-16_ohm_m2": 21.3, "lowest_plasma_frequency_eV": 2.25, "highest_plasma_frequency_eV": 3.73, "resistivity_times_mean_free_path_along_best_axis_1e-16_ohm_m2": 12.9, "resistivity_times_mean_free_path_along_worst_axis_1e-16_ohm_m2": 33.8}, "ground_state": {"method": "r²SCAN", "program": "dft", "energy_above_hull_meV_per_atom": 0, "magnetic_order": "none"}, "notes_on_the_results": {"notes": ["The plasma frequency is 3.73 eV along c, 2.47 along a and 2.25 along b, with a root mean square of 2.89. On their own k-mesh, these sums have 0.38 states per eV and atom at the Fermi level.", "The resistivity times λ is 12.9 × 10⁻¹⁶ Ω m² along c, 29.8 along a and 33.8 along b, with a harmonic mean of 21.3."]}, "run_times": {"this_property": ["r²SCAN single point with band energies, 12 runs (20 atoms, 162 k-points): from 16 s (bands at 60 k-points) to 77 s (bands at 320 k-points) on 16 vCPUs, summing to 8.8 min.", "BoltzTraP2, band interpolation and Boltzmann transport, 5 runs (20 atoms, 11 bands): from 3 s (60 irreducible k-points) to 33 s (2,281 irreducible k-points) on 4 vCPUs (AMD EPYC), summing to 51 s.", "Together these used 2.4 vCPU-hours."]}}